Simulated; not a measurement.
{"formula": "LiPuSnCl6", "space_group": "P-31c", "property": "magnetic ground state among collinear orders", "method": {"name": "r²SCAN+rVV10", "program": "dft", "known_error": "On compounds of Ce, Yb and the actinides in our tests, it told rightly whether a magnet has a net moment or is an antiferromagnet in 29 of 41, and gave moments to 30 of 43 that have no magnetic order."}, "notes": ["The moments are spins alone, and a site's is that within a sphere whose radius is about 0.4 of its atom's shortest bond.", "The values with spin–orbit coupling rest on a further run, with no atom moved and the spins started along c. All the others leave it out. A small change in an actinide's spin doesn't show that the coupling matters little.", "A partly filled 5f shell has several states in r²SCAN, and a calculation can end in one that is up to 0.1 eV per atom above the lowest, with another gap and another ranking of the magnetic orders.", "The moments on plutonium are the spins alone, without the orbital moment, which opposes the spin and is usually as large or larger. The real moments on plutonium, and their order, may be quite different, or they may vanish. With five 5f electrons plutonium's real moment is about 1 μB at most, and with six it is zero, so a larger spin here doesn't mean a larger real moment.", "r²SCAN puts the filled 5f levels of plutonium too high and the empty ones too low, so the real gap may be much wider than r²SCAN's, as it was by 1.5 to 2 eV in our tests of three dioxides.", "With spin–orbit coupling a gap in r²SCAN+rVV10 is usually too narrow, so it needn't be nearer the real one than the gap without."], "caution": "Some of these results are doubtful; see the notes after them.", "values": {"magnetic_order": "ferromagnetic", "kind_of_order_is_decided_in_this_method": false, "net_moment_μB_per_formula_unit": 5.0, "magnetisation_T": 0.24, "site_moments_μB": {"Pu": 4.71}, "with_spin_orbit": {"sizes_of_spin_moments_μB": {"Pu": 4.54}, "net_spin_moment_μB_per_formula_unit": 4.86}, "without_it_on_the_same_k_points": {"sizes_of_spin_moments_μB": {"Pu": 4.71}, "net_spin_moment_μB_per_formula_unit": 5.0}, "list_of_orders_from_another_structure_or_filling": [{"order": "parallel spins", "energy_meV_per_magnetic_atom": 0}, {"order": "spins opposed in all of the Pu–Pu pairs at 6.72 Å and none at 7.22 Å", "energy_meV_per_magnetic_atom": 0.3}, {"order": "spins opposed in none of the Pu–Pu pairs at 6.72 Å and all at 7.22 Å", "energy_meV_per_magnetic_atom": 0.4}, {"order": "spins opposed in half of the Pu–Pu pairs at 6.72 Å and half at 7.22 Å", "energy_meV_per_magnetic_atom": 0.6}]}, "structure": {"cell": {"a": 6.741, "c": 12.185}, "sites": [["Li", "2c", "1/3", "2/3", 0.25], ["Pu", "2d", "2/3", "1/3", 0.25], ["Sn", "2b", 0, 0, 0], ["Cl", "12i", 0.0182, 0.3592, 0.129]], "relaxed_in": "r²SCAN+rVV10", "starting_structure": "a calculated one from the Alexandria database"}, "ground_state": {"method": "r²SCAN+rVV10", "program": "dft", "energy_above_hull_meV_per_atom": 62}, "notes_on_the_results": {"notes": ["By their coarse meshes of k-points, the list's energies can be several meV off.", "The runs in the list of orders had another structure, spin state or filling of the orbitals than the ground state, so their energies don't measure the coupling of its spins.", "The lowest orders that were compared lie within 1 meV per magnetic atom of each other, so in this method the crystal would order only below about 10 K, if at all, unless other pairs of spins couple more strongly.", "The magnetic order is undecided, since the lowest states are too close to rank with confidence. One of them has opposed spins and no net moment, and the values are for another.", "This is the lowest state found from 14 collinear starts. The list's distances and energies, per Pu, are from rougher runs with fewer k-points, on one structure close to the final one. With the two compared states relaxed and with the full k-points, the best other state (spins opposed in half of the pairs at 6.72 Å and half at 7.22 Å) lies 0.3 meV per Pu higher. The list leaves out further states, from +0.6 up.", "Parallel spins gain 278 meV per Pu on leaving the crystal's symmetry, under which the electrons share a degenerate level's orbitals equally. That comes from filling some of those orbitals rather than others, together with the distortion, and mostly from the filling if the atoms hardly move.", "Spin–orbit coupling, which the search of orders leaves out, splits an f shell's levels by itself, so the real crystal may gain nothing by distorting.", "A distortion to a lower symmetry strains the crystal by up to 0.5%, which is averaged out in the structure that is given. Before that averaging, Pu has 6 Cl (4 at 2.71 and 2 at 2.74 Å)."]}}